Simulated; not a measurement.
{"formula": "SrZnGaAl2", "space_group": "Imm2", "property": "orbital make-up of the electronic states", "method": {"name": "r²SCAN, with Löwdin's projections of the states", "program": "our DFT code", "known_error": "In our tests on 61 crystals, our DFT code and VASP agreed within 0.05 eV on a centre and 1 point on a share nine times in ten, but another choice of orbitals often changes a share by 10 to 60% of itself, and typically moves a centre by 0.1 eV, or by 0.3 for an early metal's d and 0.7 for a metal's p."}, "notes": ["Our DFT code projects the states on free atoms' orbitals, made orthogonal by Löwdin's method, and our own script averages over energy, so counts and shares are approximate.", "A shell's centre is the mean energy of the middle 80% of its filled states, over all its element's atoms, and its marks are the means around their 10% and 90% points. Its count includes its share of the bonds, so a formally empty shell has one too.", "In our tests against measurement (in arXiv:1505.05245 and arXiv:2007.11150), r²SCAN put the d states of Zn and Cd 1.6 to 3.2 eV too high.", "Energies are from the Fermi level, and states are counted down to −17 eV. A shell may have gaps between its marks, so its centre is a mean and needn't be a level. Weight in a distant band can pull a mark far out, and the centre too.", "Densities of states are of both spins, and are converged to about 5%, except beside narrow peaks and in dips. Those at the Fermi level are averaged over about 0.1 eV, so beside a steep edge they take in its tail.", "The rest of the states lies in shells that aren't named, such as most elements' outer s, or in no orbital, as between the atoms. Most metals' empty p shells aren't projected on, so their neighbours' counts and shares take in part of that weight.", "The empty d shell of Sr is projected on for the shares, and not for the counts.", "The d shell of Sr is wide enough to take in part of the neighbours' states, so its weight at the Fermi level can be too high."], "values": {"filled_shells": {"Zn 3d": {"electrons_per_atom": 9.9, "centre_eV": -7.51, "lower_mark_eV": -7.7, "upper_mark_eV": -7.2}, "Ga 4s": {"electrons_per_atom": 1.2, "centre_eV": -6.74, "lower_mark_eV": -8.9, "upper_mark_eV": -2.7}, "Ga 4p": {"electrons_per_atom": 2.9, "centre_eV": -2.55, "lower_mark_eV": -6.2, "upper_mark_eV": -0.6}, "Al 3p": {"electrons_per_atom": 2.6, "centre_eV": -2.94, "lower_mark_eV": -7.2, "upper_mark_eV": -0.7}}, "states_at_the_fermi_level_per_eV_per_atom": 0.24, "mean_states_per_eV_per_atom_in_ranges_from_the_fermi_level": {"−1.5 to 0 eV": 0.41, "−0.3 to 0 eV": 0.27, "0 to 0.3 eV": 0.2, "0 to 1.5 eV": 0.28}, "shares_at_the_fermi_level_percent": {"Al 3p": 34, "Sr 4d": 25, "Ga 4p": 23, "Ga 4s": 1, "Zn 3d": 1, "the rest": 16}, "states_at_the_fermi_level_per_eV_per_atom_of_its_element": {"Sr 4d": 0.3, "Zn 3d": 0.01, "Ga 4s": 0.015, "Ga 4p": 0.26, "Al 3p": 0.2}}, "structure": {"cell": {"a": 4.287, "b": 4.337, "c": 11.235}, "sites": [["Sr", "2a", 0, 0, 0], ["Zn", "2b", 0, 0.5, 0.2533], ["Ga", "2a", 0, 0, 0.3883], ["Al", "2a", 0, 0, 0.6181], ["Al", "2b", 0, 0.5, 0.7552]], "relaxed_in": "r²SCAN", "starting_structure": "a calculated one from the Alexandria database"}, "ground_state": {"method": "r²SCAN", "program": "our DFT code", "energy_above_hull_meV_per_atom": 48, "magnetic_order": "none"}, "notes_on_the_results": {"notes": ["Within 1.5 eV of the Fermi level the density of states, per eV and atom and averaged over about 0.1 eV, is highest (0.64) at −1.45 eV. It stays above half of that from −2.28 to −0.43 eV, which reaches beyond those 1.5 eV. Within 1.5 eV of the Fermi level it is lowest (0.15) at +0.35 eV.", "The remaining notes are on the crystal's structure and ground state.", "The crystal lies 48 meV per atom above another structure of this formula, one from OQMD in space group I4mm."]}, "run_times": {"this_property": ["Our DFT code, r²SCAN single point with density of states, 2 runs (5 atoms, 9×9×9 k-mesh, 16×16×16 k-mesh for the density of states): 14 to 15 s each on 16 vCPUs (AMD EPYC).", "Of these, the runs added for the analysis of the shells (methods run: r²SCAN) used 3.7 vCPU-minutes.", "Of these, the runs added for the analysis of the Fermi level (methods run: r²SCAN) used 4.0 vCPU-minutes.", "A calculation may also rest on runs that weren't added for it."]}}